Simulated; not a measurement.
{"property": "core-level binding energies and their shifts (XPS)", "surface": "amorphous InGaZnO₄ with 6.9 OH per nm²", "species": "What this step leaves on the surface.", "step": "Later ligand exchange, on amorphous InGaZnO₄ with 6.9 OH per nm²: first HfCl₄ binds at O–H and loses Cl as HCl; and in this step the grafted group loses Cl as HCl to another O–H", "equation": "O–H* + O–HfCl₃* → (O)₂HfCl₂* + HCl", "notation": "A star marks what is bound to the surface. The atoms before a grafted atom count the surface's hydrogens that its ligands have taken, and it may be bonded to more.", "molecules": ["HfCl₄, hafnium tetrachloride", "HCl, hydrogen chloride"], "structure_from": "r²SCAN+rVV10 in our DFT code relaxed it, after a search with a learned potential. In that functional the step's energy is +1.52 eV, where a negative one is downhill. That doesn't show that the step occurs, and the product may have lower forms.", "series": ["Core levels after a step on several surfaces: first HfCl₄ binds at X–H and loses Cl as HCl; and in this step the grafted group loses Cl as HCl to another X–H, changing the surface", "Core levels after a step on amorphous InGaZnO₄ with 6.9 OH per nm²: first MCl₄ binds at O–H and loses Cl as HCl; and in this step the grafted group loses Cl as HCl to another O–H, changing the central atom M", "Core levels after a step on amorphous InGaZnO₄ with 6.9 OH per nm²: first HfL₄ binds at O–H and loses L as HL; and in this step the grafted group loses L as HL to another O–H, changing the ligand L", "Core levels after a step on amorphous InGaZnO₄ with 6.9 OH per nm²: HfCl₄ loses one Cl after another, the first as it arrives from the gas, changing the number of ligands already lost"], "slab": "The slab was cut from a glass that the learned potential PET-MAD-S 1.6 quenched from the melt, and that r²SCAN+rVV10 relaxed to zero stress. Its lower part is held, and carries three split water molecules. That potential placed the water, and annealed the slab, and r²SCAN+rVV10 then chose among several forms. Here its cell has 55 O, 12 Zn, 12 In, 12 Ga, 12 H, Hf and 2 Cl in all, on 1.16 nm², which makes 0.86 of the added species per nm². This is one patch of 1.2 nm² of one glass, whose sites differ from each other and from other patches'. The clean face is metastable, as a rearranged form of a slab of 105 atoms lies about 0.4 eV lower in r²SCAN+rVV10.", "definition": "A binding energy is the energy that takes one electron out of that atom's core shell, with the other electrons relaxed and the nuclei held, as in the main line of an X-ray photoelectron spectrum (XPS). It counts from the clean face's vacuum level, with the substrate's own lines held where they are on the clean face, as spectra are aligned in practice. A measured spectrum counts from the sample's Fermi level, and so lies several eV lower, so it's the distances between the lines here, the substrate's included, that compare with one. A shift is this line less the other, so that a positive one is a higher binding energy. Its initial-state part is the change in the depth of the shell's Kohn–Sham level without a hole, and its final-state part is the rest, which is negative where the hole is better screened. Satellites, multiplets and vibrations are left out.", "method": "Plane-wave PAW DFT in VASP 6.6.1, in r²SCAN, HSE06 and PBEsol, all on that one structure, with a cutoff of 450 eV, real-space projectors, Gaussian smearing of 0.05 eV, the Γ point, and the Coulomb kernel cut off across the vacuum. The PAW files are O, Zn, In_d, Ga_d, H, Hf_sv_GW and Cl_GW. Each energy is the difference of two self-consistent total energies, with and without the hole (ΔSCF). The hole is spherical and has no spin, and the rest of the core is frozen. The runs have no spin. The electron leaves the slab. Our own classical correction turns the thin slab, with a hole in every cell, into a thick solid with one hole. It treats the hole as a charge in a layered dielectric (after Komsa and Pasquarello, Phys. Rev. Lett. 110, 095505, 2013), whose permittivity is the slab's own answer to a field in r²SCAN. With a hole the bands' fillings are held, with few or no empty bands, so VASP's warnings of too few bands and of their order are expected. The energy is minimised until a step gains under 3 meV, or for at most 16 steps (twice, if those still gain over 30), in PBEsol from the ground state's orbitals, and then in each other functional from the last one's. That aims at the state which grows out of the ground state, though where the hole pulls an empty level down, electrons can drift into it. Charges are Bader's, from critic2, and count the hole's own. They're only a rough guide to a shift, since a hole makes its atom's basin swell, and the border between two atoms of one element moves easily. So a species' gain of Bader electrons overstates what the hole draws from the slab, most of all where its atom is bonded to the surface. A bond here is a distance within about 0.4 Å of the sum of two covalent radii.", "scale": "The calculation gives only differences, so each functional is made to match one measured line of each element, which no shift depends on: Hf 4f7/2 at 14.2 eV from the Fermi level in hafnium (as given by the X-Ray Data Booklet), with HSE06 made to match r²SCAN on HfCl4 gas instead; Cl 2p3/2 at 207.39 eV in HCl gas (as given by Beach, 1985); O 1s at 539.9 eV in H2O gas (as given by Ozaki et al., 2016); Zn 2p3/2 at 1021.8 eV from the Fermi level in zinc (as given by the X-Ray Data Booklet), with HSE06 made to match r²SCAN on ZnMe2 gas instead; Ga 2p3/2 at 1116.4 eV from the Fermi level in gallium (as given by the X-Ray Data Booklet), with HSE06 made to match r²SCAN on GaMe3 gas instead; In 3d5/2 at 443.9 eV from the Fermi level in indium (as given by the X-Ray Data Booklet), with HSE06 made to match r²SCAN on InMe3 gas instead. ", "known_errors": "Our lab check was on OH, water and small molecules on oxides, half of them on TiO₂. r²SCAN missed 14 measured shifts between two lines of one element in one sample by 0.30 eV on average, or 11% of their mean size (HSE06 by 0.31 eV and PBEsol by 0.29 eV), and by 1.1 at most, and had the right sign in 14 of the 14 of 0.2 eV or more. It missed 4 distances between lines of unlike elements by 0.34 eV on average, or 0.16% (HSE06 by 0.26 eV and PBEsol by 0.53 eV), and by 0.5 at most. That met our own marks. It had no case like this one, with such a species on this sort of substrate, so these values' errors may be larger. A transition metal's own line in a compound is less sure: r²SCAN missed 6 measured shifts of Ti, Cr, Fe and Co between gases by 0.45 eV on average, or 18% (HSE06 by 0.30 eV). The scale of Hf, Zn, Ga and In is set in a metallic crystal, and carries over to other materials less well. On such scales r²SCAN's binding energies of gases were off from measurements by -0.1 to +0.1 eV for Sn, -1.2 to -0.3 eV for Ti, -1.1 to -0.3 eV for Cr, +0.3 to +0.4 eV for Fe and +0.2 to +0.9 eV for Co (at most 0.3%), and no other element was tested. A distance between such a line and another element's has that error too, and shifts between like compounds should be surer. On the molecules by which we chose the PAW files, r²SCAN's shifts differed on average from those of all-electron PySCF, whose whole core relaxes, by 0.04 eV for Hf (2%; 3 molecules; 0.25 eV in the final-state part alone), 0.09 eV for Cl (3%; 7 molecules; 0.03 eV in the final-state part alone), 0.03 eV for O (2%; 8 molecules; 0.05 eV in the final-state part alone), 0.14 eV for Zn (6%; 3 molecules; 0.29 eV in the final-state part alone), 0.04 eV for Ga (2%; 4 molecules; 0.29 eV in the final-state part alone) and 0.04 eV for In (2%; 3 molecules; 0.08 eV in the final-state part alone). In tests on a few insulators and semiconductors, a line moved by 0.03 eV on average and 0.16 at most with the holes twice as far apart, at the same coverage (21 holes, in PBEsol); by 0.03 eV on average and 0.10 at most with a thicker slab (9 holes, in PBEsol); by 0.01 eV on average and 0.08 at most with a finer k-mesh (15 holes, in PBEsol); by 0.03 eV on average and 0.13 at most with a cutoff of 600 eV and exact projectors (9 holes, in r²SCAN). Between our thin slabs of one compound, the distance of the substrate's own lines from each other varies by up to about 0.4 eV (0.7 in SrTiO₃). No shift of a surface species from a free molecule was checked against measurements, and such a one also has the error of the face's vacuum level. The lines are for this coverage, and include the field of the species in the other cells. In three PBEsol tests outside metals, a quarter of the coverage moved a line by 0.14 to 0.37 eV, or 14 to 27% of the species' change to the vacuum level. A line also depends on its structure: bonds 0.02 Å shorter moved one molecule's Hf 4f by 0.22 eV.", "substrate": {"about": "Its own lines are of a hole on one atom near the clean slab's middle, which is only 5 Å under its outermost atoms, moved by their initial-state shifts to the mean of that element's atoms there.", "binding_energy_eV": {"In 3d5/2": {"r²SCAN": 448.97, "HSE06": 449.05, "PBEsol": 448.82}, "Ga 2p3/2": {"r²SCAN": 1121.72, "HSE06": 1121.84, "PBEsol": 1121.49}, "Zn 2p3/2": {"r²SCAN": 1025.85, "HSE06": 1025.97, "PBEsol": 1025.75}, "O 1s": {"r²SCAN": 534.55, "HSE06": 534.54, "PBEsol": 534.64}}, "standard_deviation_of_those_atoms'_levels_in_r²SCAN_eV": {"In": 0.35, "Ga": 0.36, "Zn": 0.21, "O": 0.43}, "electronic_permittivity_in_the_slab's_middle_in_r²SCAN": 4.0, "change_of_the_vacuum_level_from_the_clean_face's_in_r²SCAN_eV": 1.13}, "lines": [{"line": "Hf 4f7/2", "atom": "Hf1", "which_is": "Hf in Cl2Hf, bonded to 2 Cl, and to 2 O of the surface", "atoms_like_it_with_itself": 1, "bond_lengths_ang": {"Cl": [2.35, 2.37], "surface O": [1.86, 1.93]}, "height_over_the_clean_face's_outermost_heavy_atom_ang": 1.1, "binding_energy_eV": {"r²SCAN": 20.88, "HSE06": 20.91, "PBEsol": 20.53}, "shifts": [{"from": "free HfCl4's Hf bonded to 4 Cl", "eV": {"r²SCAN": -3.39, "HSE06": -3.36, "PBEsol": -3.36}, "initial-state_part_in_r²SCAN_eV": -2.49, "final-state_part_in_r²SCAN_eV": -0.9}], "in_r²SCAN": {"bader_charge_without_and_with_the_hole_e": [2.4, 2.48], "species'_gain_of_bader_electrons_with_the_hole": 0.51, "correction_for_the_hole's_images_already_included_eV": 3.04}}, {"line": "Cl 2p3/2", "atom": "Cl2", "which_is": "Cl in Cl2Hf, bonded to Hf", "atoms_like_it_with_itself": 2, "bond_lengths_ang": {"Hf": [2.35]}, "height_over_the_clean_face's_outermost_heavy_atom_ang": 3.0, "binding_energy_eV": {"r²SCAN": 203.53, "HSE06": 203.61, "PBEsol": 203.51}, "shifts": [{"from": "free HfCl4's Cl bonded to Hf", "eV": {"r²SCAN": -2.6, "HSE06": -2.54, "PBEsol": -2.63}, "initial-state_part_in_r²SCAN_eV": -1.85, "final-state_part_in_r²SCAN_eV": -0.75}], "in_r²SCAN": {"bader_charge_without_and_with_the_hole_e": [-0.66, 0.1], "species'_gain_of_bader_electrons_with_the_hole": 0.22, "range_of_the_like_atoms'_initial-state_shifts_from_this_one_eV": [0.0, 0.28], "correction_for_the_hole's_images_already_included_eV": 3.29}}, {"line": "O 1s", "atom": "O3", "which_is": "surface O bonded to 2 Zn, and to Hf of the species", "atoms_like_it_with_itself": 1, "bond_lengths_ang": {"Zn": [1.95, 1.99], "species Hf": [1.93]}, "height_over_the_clean_face's_outermost_heavy_atom_ang": -0.2, "binding_energy_eV": {"r²SCAN": 535.14, "HSE06": 535.14, "PBEsol": 535.24}, "shifts": [{"from": "the substrate's own line", "eV": {"r²SCAN": 0.6, "HSE06": 0.61, "PBEsol": 0.6}, "initial-state_part_in_r²SCAN_eV": 0.21, "final-state_part_in_r²SCAN_eV": 0.39}], "in_r²SCAN": {"bader_charge_without_and_with_the_hole_e": [-1.25, -0.76], "correction_for_the_hole's_images_already_included_eV": 2.9}}, {"line": "Zn 2p3/2", "atom": "Zn4", "which_is": "surface Zn bonded to 4 O", "atoms_like_it_with_itself": 1, "bond_lengths_ang": {"O": [1.89, 1.95, 1.99, 2.02]}, "height_over_the_clean_face's_outermost_heavy_atom_ang": -2.6, "binding_energy_eV": {"r²SCAN": 1026.04, "HSE06": 1026.17, "PBEsol": 1025.93}, "shifts": [{"from": "the substrate's own line", "eV": {"r²SCAN": 0.19, "HSE06": 0.2, "PBEsol": 0.19}, "initial-state_part_in_r²SCAN_eV": 0.06, "final-state_part_in_r²SCAN_eV": 0.13}], "in_r²SCAN": {"bader_charge_without_and_with_the_hole_e": [1.3, 1.89], "correction_for_the_hole's_images_already_included_eV": 2.63}}, {"line": "O 1s", "atom": "O5", "which_is": "surface O bonded to In, and to Hf of the species", "atoms_like_it_with_itself": 1, "bond_lengths_ang": {"In": [2.04], "species Hf": [1.86]}, "height_over_the_clean_face's_outermost_heavy_atom_ang": 0.2, "binding_energy_eV": {"r²SCAN": 534.61, "HSE06": 534.62, "PBEsol": 534.7}, "shifts": [{"from": "the substrate's own line", "eV": {"r²SCAN": 0.06, "HSE06": 0.08, "PBEsol": 0.06}, "initial-state_part_in_r²SCAN_eV": -0.33, "final-state_part_in_r²SCAN_eV": 0.39}], "in_r²SCAN": {"bader_charge_without_and_with_the_hole_e": [-1.22, -0.73], "correction_for_the_hole's_images_already_included_eV": 2.95}}], "agreement_of_the_functionals": {"shifts_whose_sign_they_agree_on": 4, "shifts_whose_sign_they_disagree_on": 0, "other_shifts_within_0.1_eV_of_zero_in_one_or_more": 1, "their_mean_span": "0.03 eV, or 3% of the shifts' mean size"}, "clean_face's_top_atoms'_binding_energies_in_r²SCAN_eV": ["O bonded to H, Ga and In, 2.7 Å deep: 535.99", "O bonded to H, Ga and In, 0.3 Å deep: 537.20", "Zn bonded to 4 O, 1.8 Å deep: 1026.25", "O bonded to H and Ga, 0.0 Å deep: 536.09", "O bonded to H and Ga, 0.4 Å deep: 536.46", "O bonded to H and 2 Zn, 1.8 Å deep: 536.45", "O bonded to H, In and Zn, 0.5 Å deep: 535.83"], "structure": {"about": "In Å, with z along the outward normal. The atoms with lines are numbered, and the rest of the species and the slab's nearest atoms follow.", "cell_ang": [[10.829, 0.0, 0.0], [0.318, 10.751, 0.0], [0.0, 0.0, 25.0]], "atoms": ["Hf1 0.00 0.00 0.00", "Cl2 -1.04 0.90 1.91", "O3 -1.34 -0.66 -1.23", "Zn4 1.28 -0.58 -3.65", "O5 0.94 1.33 -0.90", "Cl 1.49 -1.81 0.34", "O 1.35 1.29 -3.91", "O 2.28 -2.07 -2.90", "Zn -1.88 0.30 -2.83", "Zn -1.17 -2.31 -2.31", "O -0.62 -1.17 -3.79", "O 2.47 -0.63 -5.28", "In 1.33 2.68 -2.39", "H 2.66 -2.00 -2.01", "Zn 3.54 -2.18 -4.40", "H 1.23 -3.47 -3.34", "Ga 2.68 1.20 -5.72", "Ga -1.14 -1.44 -5.52", "O 0.80 4.47 -1.41", "Zn 1.86 -1.80 -6.61", "H 0.39 4.55 -0.54", "O -3.68 0.03 -3.49", "O -1.40 2.10 -3.14", "O -3.05 -2.80 -3.15", "O -1.18 -4.06 -1.64", "O 3.45 3.23 -2.28", "In -0.31 2.16 -5.04", "O -1.08 0.33 -6.05"]}, "run_times": ["the ground state of a slab in VASP, in PBEsol and then r²SCAN and then HSE06, with its answer to a field (106 atoms): 2,189 s on 16 vCPUs (Intel Xeon).", "a core hole of a slab in VASP, in PBEsol and then r²SCAN and then HSE06, 5 runs (106 atoms): 1,096 to 1,553 s each on 16 vCPUs (AMD EPYC, Intel Xeon)."]}